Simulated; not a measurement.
{"formula": "MgPd14Ag", "space_group": "Amm2", "property": "magnetic ground state among collinear orders", "method": {"name": "r²SCAN", "program": "dft", "known_error": "On metals with no moment on V to Ni or in an f shell in our tests, it told rightly whether a magnet has a net moment or is an antiferromagnet in 4 of 7, gave moments to 7 of 18 that have no magnetic order, and made weak magnets' moments several times too large. Its competing phases and elements may have used any of our builds. Put on one zero, their energies agreed within 0.13 meV per atom in nine of ten, but about one magnetic run in fifty ended in another state."}, "notes": ["The moments are spins alone, and a site's is that within a sphere whose radius is about 0.4 of its atom's shortest bond.", "A label such as Pd1 counts that element's sites, in the structure's order."], "caution": "Some of these results are doubtful; see the notes after them.", "values": {"magnetic_order": "ferromagnetic", "kind_of_order_is_decided_in_this_method": false, "net_moment_μB_per_formula_unit": 3.94, "magnetisation_T": 0.19, "site_moments_μB": {"Pd1": 0.38, "Pd2": 0.37, "Pd3": 0.29, "Pd4": 0.29, "Pd5": 0.2, "Pd6": 0.4, "Pd7": 0.27}, "spin_polarisation_at_fermi_level_percent": -57, "list_of_orders": [{"order": "parallel spins", "energy_meV_per_magnetic_atom": 0}, {"order": "spins opposed in all of the Pd3–Pd3 pairs at 4.53 Å (0.3 μB on only 6/7 of the Pd)", "energy_meV_per_magnetic_atom": 3.1}, {"order": "no moments", "energy_meV_per_magnetic_atom": 8.4}]}, "structure": {"cell": {"a": 9.123, "b": 5.538, "c": 9.589}, "sites": [["Mg", "2a", 0, 0, 0], ["Pd", "2b", 0.5, 0, 0.1682], ["Pd", "2b", 0.5, 0, 0.6681], ["Pd", "4c", 0.2482, 0, 0.8341], ["Pd", "4c", 0.2504, 0, 0.3331], ["Pd", "4d", 0, 0.2492, 0.249], ["Pd", "4e", 0.5, 0.2498, 0.9179], ["Pd", "8f", 0.2502, 0.2487, 0.0838], ["Ag", "2a", 0, 0, 0.4992]], "relaxed_in": "r²SCAN", "starting_structure": "a calculated one from the Alexandria database"}, "ground_state": {"method": "r²SCAN", "program": "dft", "energy_above_hull_meV_per_atom": 27}, "notes_on_the_results": {"notes": ["By their coarse meshes of k-points, the list's energies can be several meV off.", "The polarisation is averaged over about 0.1 eV, and is negative since it favours the minority spin.", "The magnetic order is undecided, since the lowest states are too close to rank with confidence. One of them has opposed spins and no net moment, and the values are for another. DFT often gives a metal weak moments that the real one lacks, so this one's may not be real.", "This is the lowest state found from 11 collinear starts. The list's distances and energies, per magnetic atom, are from rougher runs with fewer k-points, on the structure relaxed from parallel spins. With the full k-points, and relaxed only where that promised a gain, the best other state lies 3.3 meV per magnetic atom higher. The atoms that count as magnetic here are 6/7 of the Pd."]}}